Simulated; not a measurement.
{"formula": "Ba2AgAuP2", "space_group": "P-6m2", "property": "band gap", "method": {"name": "HSE06, without phonons or spin–orbit coupling, but for the values that name the coupling", "program": "dft", "known_error": "In our tests on 80 compounds of Cu or Ag, HSE06 missed the measured gap by 0.35 eV on average, and was usually too narrow."}, "notes": ["The change that spin–orbit coupling makes to the gap is from HSE06 made self-consistent with it."], "caution": "Some of these results are doubtful; see the notes after them.", "structure": {"cell": {"a": 4.445, "c": 8.951}, "sites": [["Ba", "2g", 0, 0, 0.2501], ["Ag", "1c", "1/3", "2/3", 0], ["Au", "1f", "2/3", "1/3", 0.5], ["P", "1d", "1/3", "2/3", 0.5], ["P", "1e", "2/3", "1/3", 0]], "relaxed_in": "r²SCAN+rVV10", "starting_structure": "a calculated one from the Open Quantum Materials Database"}, "values": {"band_gap_eV": 0.12, "gap_type": "direct", "valence_top_at": "Γ", "conduction_bottom_at": "Γ", "least_direct_gap_eV": 0.12, "band_gap_with_spin_orbit_eV": 0.13, "least_direct_gap_with_spin_orbit_eV": 0.13}, "ground_state": {"method": "r²SCAN+rVV10", "program": "dft", "energy_above_hull_meV_per_atom": 1, "band_gap_eV": 0.0, "band_gap_with_spin_orbit_eV": 0.0, "magnetic_order": "none"}, "notes_on_the_results": {"notes": ["In so narrow a gap the coupling may have inverted the bands, which this calculation doesn't check."]}, "run_times": {"this_property": ["HSE06 single point with band energies, 3 runs (6 atoms, 108 k-points): from 22 s (bands at 5 k-points) to 29 s (bands at 3 k-points) on 16 vCPUs (AMD EPYC), summing to 76 s.", "HSE06+SOC single point with band energies, 3 runs (6 atoms, 108 k-points): from 92 s (bands at 1 k-point) to 2.8 min (bands at 3 k-points) on 16 vCPUs (AMD EPYC), summing to 7.2 min.", "Together these used 2.2 vCPU-hours."]}}